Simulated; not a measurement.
{"formula": "CuGaSe2", "space_group": "I-42d", "property": "relaxed structure and ground state", "method": {"name": "r²SCAN+D4", "program": "dft", "in_general": "The crystal is relaxed with density functional theory in a plane-wave PAW code, using r²SCAN+D4, with spin. That is r²SCAN, a meta-GGA functional, with the D4 correction for dispersion forces. DFT starts from a learned potential's guess (PET-MAD or PET-OMat) where that lies near the starting structure, and from the starting structure too where the guess goes far. A few collinear magnetic orders are tried wherever a moment survives, and the relaxation keeps the starting symmetry unless such an order lowers it. All this is at 0 K, for perfectly ordered crystals, without zero-point energy, spin–orbit coupling or a Hubbard U. D4 adds an attraction between pairs of atoms, whose strength goes by their elements, their numbers of neighbours and their estimated charges, and a term for triples. For many elements the pairs' strength can change abruptly with the number of neighbours, which put steps of up to 40 meV per atom in the energies of their measured crystals as we scaled the cells. Such steps turned up with Be, Na, Mg, K, Ca, Cr, Mn, Fe, Co, Ni, Rb, Sr, Tc, Ru, Pd, In, Sn, Cs, Ba, Eu, Re, Os, Tl and Pb, though seldom with some of them. Smaller ones, of up to about 7 meV per atom, also turned up with some of the other elements, most often Mo and W."}, "values": {"volume_Å3_per_atom": 21.53, "density_g_per_cm3": 5.62, "formation_energy_eV_per_atom": -0.565, "band_gap_eV": 0.63, "least_direct_gap_eV": 0.63, "magnetic_order": "none"}, "structure": {"cell": {"a": 5.584, "c": 11.045}, "sites": [["Cu", "4a", 0, 0, 0], ["Ga", "4b", 0, 0, 0.5], ["Se", "8d", 0.2461, 0.25, 0.125]], "relaxed_in": "r²SCAN+D4", "starting_structure": "a measured one from the Crystallography Open Database", "before_relaxation": {"space_group": "I-42d", "cell": {"a": 5.619, "c": 11.026}, "sites": [["Cu", "4a", 0, 0, 0], ["Ga", "4b", 0, 0, 0.5], ["Se", "8d", 0.2506, 0.25, 0.125]]}}, "measured": ["Measured at 293 K: a = 5.619 Å and c = 11.026 Å (Souilah et al., Journal of Solid State Chemistry, 2010; COD 1563485). The relaxed volume is 1.1% smaller. In the measured cell, the relaxed fractional coordinates put every atom within 0.03 Å of its measured place."], "notes_on_the_results": {"notes": ["Relaxed CuGaSe₂: space group I-42d, 8 atoms in the primitive cell, 21.53 Å³ per atom, 5.62 g/cm³", "Neighbours: Cu has 4 Se at 2.40 Å [CuSe₄ tetrahedron]. Ga has 4 Se at 2.42 Å [GaSe₄ tetrahedron]. Se has 2 Cu at 2.40 Å and 2 Ga at 2.42 Å. The shortest Cu–Cu distance is 3.93 Å, Cu–Ga 3.93 Å and Ga–Ga 3.93 Å.", "Formation energy: −0.565 eV per atom, from fcc Cu (space group Fm-3m), α-Ga (space group Cmce) and trigonal Se (space group P3_121).", "Magnetism: no moments survive from a start with parallel spins.", "Band gap (r²SCAN+D4): 0.63 eV, direct, at Γ."]}, "run_times": {"this_calculation": ["r²SCAN+D4 single point, 3 runs (8 atoms): from 14 s (256 k-points) to 28 s (245 k-points) on 4 vCPUs (Intel Xeon), summing to 64 s.", "r²SCAN+D4 relaxation (8 atoms, 5×5×5 k-mesh, 4 steps): 31 s on 4 vCPUs (Intel Xeon).", "r²SCAN+D4 single point with band energies, 2 runs (8 atoms, 147 k-points): 9 s (bands at 3 k-points) and 25 s (bands at 90 k-points) on 4 vCPUs (Intel Xeon).", "Together these used 8.6 vCPU-minutes."]}}